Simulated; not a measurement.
{"what": "the Zr 3d, N 1s, O 1s and Ti 2p XPS lines at a defect", "defect": "a vacancy of Ti", "place": "in the electrode's outer plane at interface 1", "stack": "orthorhombic Hf₀.₅Zr₀.₅O₂ between TiN(111) electrodes", "series": ["XPS lines: The electrode's outermost Ti site at interface 1, in a stack of orthorhombic Hf₀.₅Zr₀.₅O₂ between TiN(111) electrodes, by what takes it"], "model": "The clean cell has 356 atoms and an area of 160 Å², with sides of 15.2 and 10.5 Å. It repeats the electrode and the oxide with no vacuum, so it's a shorted capacitor with two interfaces, whose outer planes of metal are 17.9 Å apart. The electrode is 7 atomic planes of rock-salt TiN(111), ending in Ti. It's strained by +1.6% and +1.3% in the plane, to fit the oxide, which has r²SCAN's lattice. The oxide has its exact formula, with no further oxygen for the electrode. Its interior is polarised across the layers, from interface 2 towards interface 1, and its planes of Hf and Zr alternate. From interface 1 to 2, its planes of 12 cations have 12, 24, 24, 24, 24, 24 and 12 O atoms before, between and after them. The learned potential PET-MAD annealed its faces from 2200 K, with springs that kept the electrode whole and the layers from mixing. r²SCAN took the lowest of 3 such stacks, tried 28 local disturbances on it (none of the last round lowered it by over 0.06 eV), and relaxed its atoms and period. It is one model, and a real interface has many structures.", "method": "XPS binding energies by ΔSCF in VASP 6.6.1, with plane waves to 420 eV and PAW potentials, in the meta-GGA r²SCAN, the meta-GGA LAK and the GGA PBEsol, each self-consistent. A binding energy is the total energy with one core electron taken from one atom, less the ground state's, with the atoms held. The valence electrons relax about the hole. The hole is spherical and has no spin, and the other core electrons are frozen, so there are no multiplets, spin–orbit splittings, satellites or widths. The structures were relaxed beforehand in our DFT code's r²SCAN. The runs have the one k-point (¼, ¼, 0), 0.2 eV of Gaussian smearing and no spin. The electron goes to the Fermi level, so the cell stays neutral. The hole's periodic images are removed by this study's own model of a Gaussian charge between grounded plates, with the oxide's calculated optical permittivity. The metal's electrons screen the hole, partly on its own atom, whose gain is counted in the bands within about 1 eV of the Fermi level. Holes are made only in the metal and within about 5.5 Å of it, since in so small a cell a further one and its images can pull the oxide's conduction band down to the Fermi level. The defect has the lowest form that a search found near its site, from starts that were built by rule or proposed by learned potentials. It's named as it was built, and its bonds show what it became. Only a few of the added and near atoms have a hole. Most near ones were picked for a bond to an added atom or for the largest change of their potential in our DFT code, so they aren't typical. The Fermi level sets its charge. Its own images are removed by that model too, with the static permittivity and a charge that is fitted to the far atoms' levels. The PAW files are Hf_sv_GW, N, O, Ti_sv and Zr_sv. Where mixing didn't settle, a run went on by direct minimisation, and any error from FEXCP is that first try's.", "known_errors": "Against measurements, this study's HSE06 values (r²SCAN's at metals) were off on average by 0.32 eV (28.4%) in 55 shifts of atoms at interfaces or defects (with the right sign in 50 of the 51 of 0.3 eV or more), 0.33 eV (12.1%) in 16 shifts between layers (with the right sign in 16 of the 16 of 0.3 eV or more) and 0.42 eV (42% of a typical shift of 1 eV) in 38 lines counted from another element's or from a metal's Fermi level. Our marks are 25% with nine right signs in ten for each of the first two groups, and 0.5 eV for the third. By those, the first misses. Without GeO₂'s values, whose miss led us to change Ge's PAW file, the first group was 0.29 eV (26.6%) off, and the first misses. 49 more measured values have no calculated one. A measured peak's assignment to a bonding is itself often inferred, and some were measured on another shell, as Ga's and Ge's 3d. Of the shifts in the first two groups, O's 12 were 0.50 eV (32.1%) off. As a test of the frozen core, HSE06's shifts between gas molecules were set against all-electron ΔSCF in PySCF: Zr 3d was, in one shift, 0.09 eV (4%) too large; N 1s was, on average over 5 shifts, 0.07 eV (2%) off; O 1s was, on average over 15 shifts, 0.02 eV (1%) off; Ti 2p was, in one shift, 0.29 eV (7%) too large. The oxide's binding energies include this model's interface dipole, and are probably too high: against 18 measurements, such stacks' barriers for electrons in our DFT code's HSE06 were 0.8 eV off on average (25%) with oxidised interfaces and 1.3 eV (42%) with stoichiometric ones, mostly too low. In r²SCAN, in two stacks on Ru, a 4 × 4 mesh of k-points lowered the metal's line by 0.12 to 0.13 eV, which can be most of a metal atom's shift, and six of the oxide's by up to 0.06 eV (6% of a shift of 1 eV). In four stacks, twice the area moved eight of the oxide's lines by −0.07 to +0.12 eV. It raised most those whose hole draws part of an electron into the oxide, as happens where the barrier is low. ", "notes": ["With the defect, Zr162 lies 3.3 Å from its own site in the clean stack; N116 lies 3.1 Å from its own site in the clean stack; Zr162 has moved onto the site of Ti137.", "No value is given where the hole and its periodic images pull an empty level of the oxide down to the Fermi level, and so draw electrons from the metal, which sudden photoemission need not do. That is so in r²SCAN, LAK and PBEsol for Zr302 in the clean stack, Zr298 in the clean stack, Zr308 in the clean stack and O173 in the clean stack.", "A hole within 3.5 Å of the metal can take much of an electron from it. Its value is then that of this well-screened state, which lies up to about 1 eV under the poorly screened one, may hold only part of the line's intensity, and doesn't count in a mean line. That is so in r²SCAN, LAK and PBEsol for Zr162 in the clean stack.", "With spin, our DFT code's r²SCAN gives some of the clean stack's atoms moments of up to 0.3 μB, which these runs lack."], "conventions": "A shift is positive where the binding energy is higher, and counts from a layer's mean line in the clean stack: Zr 3d and O 1s from that of the orthorhombic Hf₀.₅Zr₀.₅O₂ and N 1s and Ti 2p from that of the electrode. A mean line is that of the layer's regular inner atoms, with their mean initial state and the mean screening of up to three of them. In the oxide they are those 3 to 5.5 Å from the metal, which screens them more than it would a thick film, and so unevenly that this zero is uncertain by a few tenths of an eV. A shift's initial-state part is that of the core's Kohn–Sham level in the ground state, and its final-state part is the rest, which comes from how the hole is screened. Each binding energy is calculated as a difference from the same line in a gas, and put on an absolute scale by the measured N 1s at 405.56 eV in NH₃ (as given in Huang, J. Chem. Theory Comput., 20, 7990, 2024), O 1s at 539.9 eV in H₂O (as given in Huang, J. Chem. Theory Comput., 20, 7990, 2024) and Ti 2p₃/₂ at 465.4 eV in TiCl₄ (as given in Kahk, Faraday Discuss., 236, 364, 2022). A shift uses no measured value. Bader charges are our DFT code's, in r²SCAN, without the hole. Atoms keep their numbers in the clean stack. A depth counts from the plane that divides two layers, which an interface's own atoms can lie on either side of. Added atoms follow the last. A change is an atom's binding energy with the defect, less its own in the clean stack. Places in Å count from the defect's centre, with z across the layers.", "mean_lines_of_the_clean_stack": [{"line": "Ti 2p", "layer": "electrode", "inner_atoms": 40, "of_which_a_hole_counts_in_the_mean": 1, "shift_eV": "the zero", "Ti 2p₃/₂ binding energy from the Fermi level, eV": {"r²SCAN": 455.11, "LAK": 454.98, "PBEsol": 455.56}, "standard_deviation_of_their_initial_state_shifts_in_PBEsol_eV": 0.06}, {"line": "N 1s", "layer": "electrode", "inner_atoms": 20, "of_which_a_hole_counts_in_the_mean": 1, "shift_eV": "the zero", "N 1s binding energy from the Fermi level, eV": {"r²SCAN": 397.06, "LAK": 396.99, "PBEsol": 397.32}, "standard_deviation_of_their_initial_state_shifts_in_PBEsol_eV": 0.02}, {"line": "Zr 3d", "layer": "orthorhombic Hf₀.₅Zr₀.₅O₂", "inner_atoms": 12, "of_which_a_hole_counts_in_the_mean": 0, "shift_eV": "the zero", "standard_deviation_of_their_initial_state_shifts_in_PBEsol_eV": 0.06}, {"line": "O 1s", "layer": "orthorhombic Hf₀.₅Zr₀.₅O₂", "inner_atoms": 48, "of_which_a_hole_counts_in_the_mean": 2, "shift_eV": "the zero", "O 1s binding energy from the Fermi level, eV": {"r²SCAN": 531.57, "LAK": 531.51, "PBEsol": 531.63}, "standard_deviation_of_their_initial_state_shifts_in_PBEsol_eV": 0.22, "part of the line that is screening by the other layers, in the continuum model, eV": -0.34}], "the_same_atoms_in_the_clean_stack": [{"atom": "Zr162", "place": "2.7 Å into the orthorhombic Hf₀.₅Zr₀.₅O₂ from the electrode's outer plane at interface 1", "bonds_angstrom": {"O175": 2.08, "O186": 2.145, "O171": 2.185, "O185": 2.271, "O149": 2.689, "Ti138": 2.952, "Ti137": 3.455, "Ti121": 3.531}, "bader_charge": 1.71, "Zr 3d binding energy from the Fermi level, less that of gaseous ZrF₄ from the vacuum, eV": {"r²SCAN": -10.1, "LAK": -10.09, "PBEsol": -9.9}, "its_gain_of_electrons_with_the_hole_in_r²SCAN": 1.08}, {"atom": "N116", "place": "1.2 Å into the electrode from the electrode's outer plane at interface 1", "bonds_angstrom": {"Ti133": 2.066, "Ti137": 2.074, "Ti98": 2.075, "Ti94": 2.115, "Ti136": 2.13, "Ti95": 2.153}, "bader_charge": -1.88, "N 1s shift, eV": {"r²SCAN": 0.46, "LAK": 0.46, "PBEsol": 0.43}, "parts_of_PBEsol's_shift_eV": {"initial_state": 0.33, "final_state": 0.1}, "N 1s binding energy from the Fermi level, eV": {"r²SCAN": 397.52, "LAK": 397.45, "PBEsol": 397.75}}, {"atom": "O146", "place": "1.4 Å outside the electrode's outer plane at interface 1", "bonds_angstrom": {"Ti133": 2.101, "Zr157": 2.164, "Ti134": 2.242, "Ti137": 2.306, "Zr158": 2.419}, "bader_charge": -1.44, "O 1s shift, eV": {"r²SCAN": -0.24, "LAK": -0.26, "PBEsol": -0.21}, "parts_of_PBEsol's_shift_eV": {"initial_state": 0.4, "final_state": -0.61}, "O 1s binding energy from the Fermi level, eV": {"r²SCAN": 531.32, "LAK": 531.25, "PBEsol": 531.42}}, {"atom": "Ti140", "place": "in the electrode's outer plane at interface 1", "bonds_angstrom": {"O151": 2.01, "N120": 2.047, "N103": 2.06, "N119": 2.116, "Zr164": 2.958}, "bader_charge": 1.3, "Ti 2p shift, eV": {"r²SCAN": -0.47, "LAK": -0.43, "PBEsol": -0.51}, "parts_of_PBEsol's_shift_eV": {"initial_state": -0.56, "final_state": 0.05}, "Ti 2p₃/₂ binding energy from the Fermi level, eV": {"r²SCAN": 454.65, "LAK": 454.55, "PBEsol": 455.05}}], "with_the_defect": [{"place": "in the electrode's outer plane at interface 1", "new_bonds_angstrom": {"N116–Ti140": 2.09, "N116–Zr157": 2.16, "N116–Zr162": 2.26, "N116–Zr164": 2.17, "N117–Zr162": 2.21, "N120–Zr162": 2.22, "O146–Zr162": 2.35, "O186–Zr234": 2.45}, "broken_bonds_angstrom": {"Ti94–N116": 4.87, "Ti95–N116": 4.95, "Ti98–N116": 3.77, "N116–Ti133": 3.8, "O149–Zr162": 4.64, "Zr162–O171": 4.71, "Zr162–O175": 3.59, "Zr162–O185": 4.99, "Zr162–O186": 5.87, "Zr164–O187": 3.14}, "atoms_with_a_hole": [{"atom": "Zr162", "which": "0.2 Å from the defect's centre", "place": "in the electrode's outer plane at interface 1", "bonds_angstrom": {"N117": 2.205, "N120": 2.221, "N116": 2.257, "O146": 2.347}, "bader_charge": 1.23, "Zr 3d binding energy from the Fermi level, less that of gaseous ZrF₄ from the vacuum, eV": {"r²SCAN": -11.65, "LAK": -11.61, "PBEsol": -11.36}, "change_eV": {"r²SCAN": -1.55, "LAK": -1.52, "PBEsol": -1.46}, "parts_of_PBEsol's_change_eV": {"initial_state": -1.8, "final_state": 0.34}}, {"atom": "N116", "which": "2.4 Å from the defect's centre", "place": "1.3 Å outside the electrode's outer plane at interface 1", "bonds_angstrom": {"Ti140": 2.095, "Zr157": 2.156, "Ti136": 2.159, "Zr164": 2.174, "Zr162": 2.257}, "bader_charge": -1.83, "N 1s shift, eV": {"r²SCAN": -0.11, "LAK": -0.15, "PBEsol": -0.12}, "parts_of_PBEsol's_shift_eV": {"initial_state": -0.25, "final_state": 0.13}, "N 1s binding energy from the Fermi level, eV": {"r²SCAN": 396.96, "LAK": 396.84, "PBEsol": 397.2}, "change_eV": {"r²SCAN": -0.57, "LAK": -0.61, "PBEsol": -0.55}, "parts_of_PBEsol's_change_eV": {"initial_state": -0.58, "final_state": 0.03}}, {"atom": "O146", "which": "2.4 Å from the defect's centre", "place": "1.5 Å outside the electrode's outer plane at interface 1", "bonds_angstrom": {"Ti133": 2.141, "Zr157": 2.221, "Ti134": 2.334, "Zr162": 2.347, "Zr158": 2.367}, "bader_charge": -1.44, "O 1s shift, eV": {"r²SCAN": -0.24, "LAK": -0.26, "PBEsol": -0.22}, "parts_of_PBEsol's_shift_eV": {"initial_state": 0.33, "final_state": -0.55}, "O 1s binding energy from the Fermi level, eV": {"r²SCAN": 531.33, "LAK": 531.25, "PBEsol": 531.41}, "change_eV": {"r²SCAN": 0.0, "LAK": 0.0, "PBEsol": -0.01}, "parts_of_PBEsol's_change_eV": {"initial_state": -0.08, "final_state": 0.07}}, {"atom": "Ti140", "which": "3.0 Å from the defect's centre", "place": "in the electrode's outer plane at interface 1", "bonds_angstrom": {"N120": 2.015, "N119": 2.059, "N116": 2.095, "O151": 2.108, "N103": 2.112}, "bader_charge": 1.48, "Ti 2p shift, eV": {"r²SCAN": -0.54, "LAK": -0.53, "PBEsol": -0.54}, "parts_of_PBEsol's_shift_eV": {"initial_state": -0.66, "final_state": 0.12}, "Ti 2p₃/₂ binding energy from the Fermi level, eV": {"r²SCAN": 454.58, "LAK": 454.46, "PBEsol": 455.02}, "change_eV": {"r²SCAN": -0.07, "LAK": -0.1, "PBEsol": -0.03}, "parts_of_PBEsol's_change_eV": {"initial_state": -0.1, "final_state": 0.07}}], "near_atoms_angstrom": {"Zr162": [0.1, -0.02, 0.17], "N117": [0.09, 1.75, -1.15], "N120": [1.61, -0.9, -1.2], "N116": [0.14, -1.96, 1.32], "O146": [-1.68, 0.77, 1.48], "Ti133": [-2.9, -0.14, -0.02], "Ti99": [1.55, 0.82, -2.33], "Ti134": [-1.45, 2.53, -0.03], "Ti95": [-1.43, 0.89, -2.41], "Ti140": [1.54, -2.59, -0.11], "Ti98": [0.14, -1.85, -2.45], "Ti138": [1.65, 2.67, 0.03], "Ti121": [3.14, -0.05, -0.07], "Ti136": [-1.41, -2.81, 0.08], "Zr157": [-1.28, -1.07, 2.67], "N113": [-2.93, 1.67, -1.18], "N77": [0.09, -0.06, -3.6]}, "PBEsol's initial-state changes of the near atoms' lines, with no hole, eV": {"Zr162 3d": -1.8, "N117 1s": -0.09, "N120 1s": -0.06, "N116 1s": -0.58, "O146 1s": -0.08, "Ti133 2p": -0.29, "Ti99 2p": 0.07, "Ti134 2p": -0.02, "Ti95 2p": -0.28, "Ti140 2p": -0.1, "Ti98 2p": -0.26, "Ti138 2p": 0.44, "Ti121 2p": -0.05, "Ti136 2p": -0.01, "Zr157 3d": 0.24, "N113 1s": 0.03, "N77 1s": 0.07}}], "agreement_of_the_functionals_on_the_changes": {"margin": 0.1, "all methods": {"on_each_atom's_sign": {"agree": 2, "disagree": 0, "too_close_to_tell": 2}, "on_each_pair's_order": {"agree": 5, "disagree": 0, "too_close_to_tell": 1}}, "LAK against r²SCAN": {"on_each_atom's_sign": {"agree": 2, "disagree": 0, "too_close_to_tell": 2}, "on_each_pair's_order": {"agree": 5, "disagree": 0, "too_close_to_tell": 1}, "mean_difference": -0.01, "mean_absolute_difference_as_percent_of_the_mean_size": 4.6, "mean_absolute_difference_in_changes_between_atoms_as_percent_of_their_mean_size": 4.7}, "PBEsol against r²SCAN": {"on_each_atom's_sign": {"agree": 2, "disagree": 0, "too_close_to_tell": 2}, "on_each_pair's_order": {"agree": 5, "disagree": 0, "too_close_to_tell": 1}, "mean_difference": 0.035, "mean_absolute_difference_as_percent_of_the_mean_size": 7.3, "mean_absolute_difference_in_changes_between_atoms_as_percent_of_their_mean_size": 6.2}}, "median minutes for one hole on 32 CPUs, with each functional starting from the last one's orbitals": {"PBEsol": 20.8, "r²SCAN": 19.9, "LAK": 24.9}, "run_times": ["single points of the ground state in VASP, in PBEsol, then r²SCAN, then LAK, 2 runs (355 to 356 atoms): 4,853 to 5,286 s each on 32 vCPUs (AMD EPYC).", "single points with a core hole in VASP, in PBEsol, then r²SCAN, then LAK, 16 runs (355 to 356 atoms): 2,873 to 8,240 s each on 32 vCPUs (AMD EPYC, Intel Xeon)."]}